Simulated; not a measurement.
{"formula": "SrCu3In3", "space_group": "Pmmn", "property": "optical response and colour of a metal", "method": {"name": "r²SCAN", "program": "dft", "known_error": "In our tests on 21 metals, its reflectance near 633 nm missed the measured one by 4 percentage points in the median, but by 19 to 28 in copper, TiN and AuAl₂, and in an earlier test by 38 in VN."}, "notes": ["The spectrum is that of independent particles, without local fields or spin–orbit coupling. The free electrons' damping isn't calculated, but taken as 0.1 eV. The transitions between bands are smeared by 0.1 eV, and their lifetimes, which would smooth peaks and dips, are left out.", "A reflectance is a flat surface's at normal incidence, and the colour is that of its mirror reflection in daylight. They and ε are means over polarisations. The film is free-standing and has that mean ε, and the sunlight is AM1.5G. The sphere is far smaller than the wavelength, and a value for a range is a mean over photon energy. The dip is the lowest clear local minimum from 390 to 750 nm, and its place is only rough.", "r²SCAN puts the filled d bands of Cu too high, so any transitions from them begin too low, in a true metal by some tenths of an eV.", "The lowest plasmon is taken as the first energy at which ε₁ rises through zero with an ε₂ under 2, or under 5 if that zero is sharp. The strongest peak of energy loss can lie far higher. Over 8 eV ε₁ often grazes zero, so the plasmon can be many eV wide, and another zero could have counted. Its energy hasn't been tested against measurement."], "values": {"unscreened_plasma_energy_of_free_electrons_eV": 4.53, "least_unscreened_plasma_energy_over_polarisations_eV": 3.73, "polarisation_of_plasmon_and_onset": "along a", "lowest_plasmon_eV": 11.36, "interband_onset_eV": null, "reflectance_percent": {"450 nm": 60, "550 nm": 55, "633 nm": 69, "650 nm": 71}, "permittivity_at_633_nm": {"ε1": -12, "ε2": 13}, "dip_in_reflectance": {"wavelength_nm": 540, "reflectance_percent": 55}, "interband_ε2": {"0.5 eV": 105, "0.75 eV": 71, "1 eV": 53, "1.25 eV": 38, "1.5 eV": 25, "2 eV": 12, "3 eV": 11, "5 eV": 4.4}, "plasmonic_quality_−ε1/ε2_at_633_nm": 0.89, "colour_CIELAB": {"L*": 81, "a*": 7, "b*": -1, "C*": 7}, "sunlight_absorbed_by_an_opaque_piece_percent": 30, "daylight_through_a_10_nm_film_percent": 30, "width_of_hyperbolic_range_eV": 0.0, "absorption_of_a_small_sphere_in_water_um2_per_um3": {"400 to 700 nm": 18, "700 to 1350 nm": 3.4}, "mean_interband_ε2_from_800_to_2500_nm": 56}, "structure": {"origin_choice": 2, "cell": {"a": 4.355, "b": 7.563, "c": 8.647}, "sites": [["Sr", "2a", 0.25, 0.25, 0.2322], ["Cu", "2b", 0.25, 0.75, 0.4554], ["Cu", "4e", 0.25, 0.0275, 0.9285], ["In", "2b", 0.25, 0.75, 0.1278], ["In", "4e", 0.25, 0.0544, 0.622]], "relaxed_in": "r²SCAN", "starting_structure": "a calculated one from the Open Quantum Materials Database"}, "ground_state": {"method": "r²SCAN", "program": "dft", "energy_above_hull_meV_per_atom": 71, "magnetic_order": "none"}, "notes_on_the_results": {"notes": ["The free electrons' plasma energy is 4.53 eV (5.4 along a, 4.3 along b and 3.7 along c). The plasmon is given for light polarised along a, where the crystal conducts best. With the transitions between bands, the lowest plasmon lies at 11.36 eV, where that polarisation's ε₁ rises through zero and ε₂, with the free electrons' part, is 0.61.", "Up to 8 eV, the mean ε₂ of the transitions between bands has a local peak of 16 at 2.4 eV. For light polarised along a, the ε₂ of the transitions between bands is already over 1 at 0.3 eV, the lowest energy that is looked at, so no onset is given. A clear window, in which it stays under 1 just above the plasmon, is looked for only where the plasmon lies under 5 eV.", "At 633 nm, by axis, ε is −8.6 + 10i along a, −10 + 17i along b and −16 + 13i along c. Depending on the polarisation, it reflects 65% along a, 66% along b and 75% along c, a contrast of 11 points by the unrounded values.", "The absorption of a small sphere of it in water has no strong, clear peak between 0.5 and 5 eV, but rises to 119 μm² per μm³ by 5 eV. The sphere's plasmon needs ε₁ near −3.5 and a small ε₂."]}, "run_times": {"this_property": ["r²SCAN single point with independent-particle optics (14 atoms, 224 k-points, 112-point k-mesh for the optics, 201 bands, k·p interpolation between the k-points): 4.1 min on 4 vCPUs (Intel Xeon)."]}}